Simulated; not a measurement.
{"series": "A monolayer of GeS", "what_changes": "the biaxial strain", "about": "These values are gathered from the members' own records, and the series may have further members that aren't given here. A pair of members is compared in the methods that have both. The methods disagree on it if two put it in opposite orders, each by more than any stated margin, and it's otherwise too close to tell if one is within that margin. Signs are counted likewise. A percentage is null where the mean size is within the margin. Agreement between methods doesn't show that they're right.", "quantities": [{"quantity": "the size of the polarisation along x, in pC/m", "methods_and_checks": ["Plane-wave PAW DFT in VASP, for free-standing layers with static nuclei, each in its method's own structure. Any values in HSE06 or the RPA are instead single points on the r²SCAN+rVV10 structures. Each layer's type of structure is assumed, and it may never have been made in that form. The layer has two puckered planes, in a rectangular cell of 4 atoms. Its polar shift is the metals' along x (armchair), against the chalcogens that they face across the layer. The barrier is the top of the path over the polar form, with that form's lattice held. A free lattice could instead turn its polar axis by way of the form with the shift along the diagonal, which lies far lower. Polarisations, energies and gaps weren't checked against measurements. r²SCAN+rVV10's polar displacements are 21% off those measured in bulk crystals."], "members": [{"member": "−4% strain", "note": "In PBEsol and LDA its energies are single points with 20×20 k-points, which is finer than in most cases. Its own record lists a doubt.", "r²SCAN+rVV10": 572.0, "r²SCAN": 583.0, "PBEsol": 327.0, "LDA": 314.0, "HSE06": 569.0}, {"member": "−2% strain", "note": "Its own record lists a doubt.", "r²SCAN+rVV10": 560.0, "r²SCAN": 570.0, "PBEsol": 350.0, "LDA": 340.0, "HSE06": 557.0}, {"member": "−1% strain", "note": "Its own record lists a doubt.", "r²SCAN+rVV10": 554.0, "r²SCAN": 564.0, "PBEsol": 359.0, "LDA": 349.0, "HSE06": 551.0}, {"member": "0% strain", "r²SCAN+rVV10": 548.0, "r²SCAN": 557.0, "PBEsol": 366.0, "LDA": 357.0, "HSE06": 545.0}, {"member": "+1% strain", "r²SCAN+rVV10": 542.0, "r²SCAN": 550.0, "PBEsol": 371.0, "LDA": 363.0, "HSE06": 539.0}, {"member": "+2% strain", "r²SCAN+rVV10": 536.0, "r²SCAN": 544.0, "PBEsol": 375.0, "LDA": 368.0, "HSE06": 533.0}, {"member": "+4% strain", "r²SCAN+rVV10": 524.0, "r²SCAN": 531.0, "PBEsol": 380.0, "LDA": 375.0, "HSE06": 521.0}], "agreement": {"margin": 2.0, "all methods": {"on_each_member's_sign": {"agree": 7, "disagree": 0}, "on_each_pair's_order": {"agree": 0, "disagree": 21}}, "r²SCAN against r²SCAN+rVV10": {"on_each_member's_sign": {"agree": 7, "disagree": 0}, "on_each_pair's_order": {"agree": 21, "disagree": 0}, "mean_difference": 9.0, "mean_absolute_difference_as_percent_of_the_mean_size": 1.6, "mean_absolute_difference_in_changes_between_members_as_percent_of_their_mean_size": 8.8}, "PBEsol against r²SCAN+rVV10": {"on_each_member's_sign": {"agree": 7, "disagree": 0}, "on_each_pair's_order": {"agree": 0, "disagree": 21}, "mean_difference": -187.0, "mean_absolute_difference_as_percent_of_the_mean_size": 34.1, "mean_absolute_difference_in_changes_between_members_as_percent_of_their_mean_size": 208.3}, "LDA against r²SCAN+rVV10": {"on_each_member's_sign": {"agree": 7, "disagree": 0}, "on_each_pair's_order": {"agree": 0, "disagree": 21}, "mean_difference": -196.0, "mean_absolute_difference_as_percent_of_the_mean_size": 35.7, "mean_absolute_difference_in_changes_between_members_as_percent_of_their_mean_size": 224.0}, "HSE06 against r²SCAN+rVV10": {"on_each_member's_sign": {"agree": 7, "disagree": 0}, "on_each_pair's_order": {"agree": 21, "disagree": 0}, "mean_difference": -3.0, "mean_absolute_difference_as_percent_of_the_mean_size": 0.5, "mean_absolute_difference_in_changes_between_members_as_percent_of_their_mean_size": 0.0}}}, {"quantity": "the barrier to uniform reversal with the lattice held, in meV per cell", "methods_and_checks": ["Plane-wave PAW DFT in VASP, for free-standing layers with static nuclei, each in its method's own structure. Any values in HSE06 or the RPA are instead single points on the r²SCAN+rVV10 structures. Each layer's type of structure is assumed, and it may never have been made in that form. The layer has two puckered planes, in a rectangular cell of 4 atoms. Its polar shift is the metals' along x (armchair), against the chalcogens that they face across the layer. The barrier is the top of the path over the polar form, with that form's lattice held. A free lattice could instead turn its polar axis by way of the form with the shift along the diagonal, which lies far lower. Polarisations, energies and gaps weren't checked against measurements. r²SCAN+rVV10's polar displacements are 21% off those measured in bulk crystals."], "members": [{"member": "−4% strain", "note": "In PBEsol and LDA its energies are single points with 20×20 k-points, which is finer than in most cases. Its own record lists a doubt.", "r²SCAN+rVV10": 491.72, "r²SCAN": 573.51, "PBEsol": 31.42, "LDA": 22.57, "HSE06": 461.23}, {"member": "−2% strain", "note": "Its own record lists a doubt.", "r²SCAN+rVV10": 548.4, "r²SCAN": 629.84, "PBEsol": 60.68, "LDA": 46.89, "HSE06": 518.39}, {"member": "−1% strain", "note": "Its own record lists a doubt.", "r²SCAN+rVV10": 573.61, "r²SCAN": 655.05, "PBEsol": 76.4, "LDA": 59.87, "HSE06": 545.7}, {"member": "0% strain", "r²SCAN+rVV10": 597.3, "r²SCAN": 678.17, "PBEsol": 92.61, "LDA": 73.29, "HSE06": 570.26}, {"member": "+1% strain", "r²SCAN+rVV10": 619.11, "r²SCAN": 698.79, "PBEsol": 106.92, "LDA": 86.95, "HSE06": 594.0}, {"member": "+2% strain", "r²SCAN+rVV10": 638.73, "r²SCAN": 717.36, "PBEsol": 119.74, "LDA": 100.62, "HSE06": 615.6}, {"member": "+4% strain", "r²SCAN+rVV10": 671.67, "r²SCAN": 747.6, "PBEsol": 143.65, "LDA": 127.29, "HSE06": 652.43}], "agreement": {"margin": 0.5, "all methods": {"on_each_member's_sign": {"agree": 7, "disagree": 0}, "on_each_pair's_order": {"agree": 21, "disagree": 0}}, "r²SCAN against r²SCAN+rVV10": {"on_each_member's_sign": {"agree": 7, "disagree": 0}, "on_each_pair's_order": {"agree": 21, "disagree": 0}, "mean_difference": 80.0, "mean_absolute_difference_as_percent_of_the_mean_size": 13.5, "mean_absolute_difference_in_changes_between_members_as_percent_of_their_mean_size": 3.3}, "PBEsol against r²SCAN+rVV10": {"on_each_member's_sign": {"agree": 7, "disagree": 0}, "on_each_pair's_order": {"agree": 21, "disagree": 0}, "mean_difference": -501.0, "mean_absolute_difference_as_percent_of_the_mean_size": 84.8, "mean_absolute_difference_in_changes_between_members_as_percent_of_their_mean_size": 36.6}, "LDA against r²SCAN+rVV10": {"on_each_member's_sign": {"agree": 7, "disagree": 0}, "on_each_pair's_order": {"agree": 21, "disagree": 0}, "mean_difference": -518.0, "mean_absolute_difference_as_percent_of_the_mean_size": 87.5, "mean_absolute_difference_in_changes_between_members_as_percent_of_their_mean_size": 41.4}, "HSE06 against r²SCAN+rVV10": {"on_each_member's_sign": {"agree": 7, "disagree": 0}, "on_each_pair's_order": {"agree": 21, "disagree": 0}, "mean_difference": -26.1, "mean_absolute_difference_as_percent_of_the_mean_size": 4.4, "mean_absolute_difference_in_changes_between_members_as_percent_of_their_mean_size": 6.6}}}, {"quantity": "the energy with no polar shift over the polar form's, on that form's lattice, in meV per cell", "methods_and_checks": ["Plane-wave PAW DFT in VASP, for free-standing layers with static nuclei, each in its method's own structure. Any values in HSE06 or the RPA are instead single points on the r²SCAN+rVV10 structures. Each layer's type of structure is assumed, and it may never have been made in that form. The layer has two puckered planes, in a rectangular cell of 4 atoms. Its polar shift is the metals' along x (armchair), against the chalcogens that they face across the layer. The barrier is the top of the path over the polar form, with that form's lattice held. A free lattice could instead turn its polar axis by way of the form with the shift along the diagonal, which lies far lower. Polarisations, energies and gaps weren't checked against measurements. r²SCAN+rVV10's polar displacements are 21% off those measured in bulk crystals."], "members": [{"member": "−4% strain", "note": "In PBEsol and LDA its energies are single points with 20×20 k-points, which is finer than in most cases. Its own record lists a doubt.", "r²SCAN+rVV10": 671.71, "r²SCAN": 804.61, "PBEsol": 31.42, "LDA": 22.57, "HSE06": 643.29}, {"member": "−2% strain", "note": "Its own record lists a doubt.", "r²SCAN+rVV10": 776.75, "r²SCAN": 913.4, "PBEsol": 61.13, "LDA": 47.59, "HSE06": 735.14}, {"member": "−1% strain", "note": "Its own record lists a doubt.", "r²SCAN+rVV10": 826.55, "r²SCAN": 961.59, "PBEsol": 79.07, "LDA": 62.98, "HSE06": 779.78}, {"member": "0% strain", "r²SCAN+rVV10": 871.5, "r²SCAN": 1006.83, "PBEsol": 99.54, "LDA": 80.82, "HSE06": 824.44}, {"member": "+1% strain", "r²SCAN+rVV10": 914.9, "r²SCAN": 1049.65, "PBEsol": 122.34, "LDA": 101.1, "HSE06": 868.07}, {"member": "+2% strain", "r²SCAN+rVV10": 956.33, "r²SCAN": 1089.89, "PBEsol": 147.39, "LDA": 123.7, "HSE06": 910.24}, {"member": "+4% strain", "r²SCAN+rVV10": 1032.09, "r²SCAN": 1160.07, "PBEsol": 203.35, "LDA": 175.35, "HSE06": 988.32}], "agreement": {"margin": 0.5, "all methods": {"on_each_member's_sign": {"agree": 7, "disagree": 0}, "on_each_pair's_order": {"agree": 21, "disagree": 0}}, "r²SCAN against r²SCAN+rVV10": {"on_each_member's_sign": {"agree": 7, "disagree": 0}, "on_each_pair's_order": {"agree": 21, "disagree": 0}, "mean_difference": 134.0, "mean_absolute_difference_as_percent_of_the_mean_size": 15.5, "mean_absolute_difference_in_changes_between_members_as_percent_of_their_mean_size": 2.1}, "PBEsol against r²SCAN+rVV10": {"on_each_member's_sign": {"agree": 7, "disagree": 0}, "on_each_pair's_order": {"agree": 21, "disagree": 0}, "mean_difference": -758.0, "mean_absolute_difference_as_percent_of_the_mean_size": 87.7, "mean_absolute_difference_in_changes_between_members_as_percent_of_their_mean_size": 52.1}, "LDA against r²SCAN+rVV10": {"on_each_member's_sign": {"agree": 7, "disagree": 0}, "on_each_pair's_order": {"agree": 21, "disagree": 0}, "mean_difference": -777.0, "mean_absolute_difference_as_percent_of_the_mean_size": 89.8, "mean_absolute_difference_in_changes_between_members_as_percent_of_their_mean_size": 57.6}, "HSE06 against r²SCAN+rVV10": {"on_each_member's_sign": {"agree": 7, "disagree": 0}, "on_each_pair's_order": {"agree": 21, "disagree": 0}, "mean_difference": -42.9, "mean_absolute_difference_as_percent_of_the_mean_size": 5.0, "mean_absolute_difference_in_changes_between_members_as_percent_of_their_mean_size": 4.5}}}, {"quantity": "the polar shift along x, in Å", "methods_and_checks": ["Plane-wave PAW DFT in VASP, for free-standing layers with static nuclei, each in its method's own structure. Any values in HSE06 or the RPA are instead single points on the r²SCAN+rVV10 structures. Each layer's type of structure is assumed, and it may never have been made in that form. The layer has two puckered planes, in a rectangular cell of 4 atoms. Its polar shift is the metals' along x (armchair), against the chalcogens that they face across the layer. The barrier is the top of the path over the polar form, with that form's lattice held. A free lattice could instead turn its polar axis by way of the form with the shift along the diagonal, which lies far lower. Polarisations, energies and gaps weren't checked against measurements. r²SCAN+rVV10's polar displacements are 21% off those measured in bulk crystals."], "members": [{"member": "−4% strain", "note": "In PBEsol and LDA its energies are single points with 20×20 k-points, which is finer than in most cases. Its own record lists a doubt.", "r²SCAN+rVV10": 0.584, "r²SCAN": 0.628, "PBEsol": 0.23, "LDA": 0.206}, {"member": "−2% strain", "note": "Its own record lists a doubt.", "r²SCAN+rVV10": 0.634, "r²SCAN": 0.682, "PBEsol": 0.288, "LDA": 0.262}, {"member": "−1% strain", "note": "Its own record lists a doubt.", "r²SCAN+rVV10": 0.66, "r²SCAN": 0.71, "PBEsol": 0.318, "LDA": 0.291}, {"member": "0% strain", "r²SCAN+rVV10": 0.688, "r²SCAN": 0.739, "PBEsol": 0.348, "LDA": 0.32}, {"member": "+1% strain", "r²SCAN+rVV10": 0.716, "r²SCAN": 0.768, "PBEsol": 0.377, "LDA": 0.35}, {"member": "+2% strain", "r²SCAN+rVV10": 0.744, "r²SCAN": 0.798, "PBEsol": 0.408, "LDA": 0.379}, {"member": "+4% strain", "r²SCAN+rVV10": 0.804, "r²SCAN": 0.859, "PBEsol": 0.47, "LDA": 0.44}], "agreement": {"margin": 0.01, "all methods": {"on_each_member's_sign": {"agree": 7, "disagree": 0}, "on_each_pair's_order": {"agree": 21, "disagree": 0}}, "r²SCAN against r²SCAN+rVV10": {"on_each_member's_sign": {"agree": 7, "disagree": 0}, "on_each_pair's_order": {"agree": 21, "disagree": 0}, "mean_difference": 0.0506, "mean_absolute_difference_as_percent_of_the_mean_size": 7.3, "mean_absolute_difference_in_changes_between_members_as_percent_of_their_mean_size": 5.0}, "PBEsol against r²SCAN+rVV10": {"on_each_member's_sign": {"agree": 7, "disagree": 0}, "on_each_pair's_order": {"agree": 21, "disagree": 0}, "mean_difference": -0.342, "mean_absolute_difference_as_percent_of_the_mean_size": 49.5, "mean_absolute_difference_in_changes_between_members_as_percent_of_their_mean_size": 8.9}, "LDA against r²SCAN+rVV10": {"on_each_member's_sign": {"agree": 7, "disagree": 0}, "on_each_pair's_order": {"agree": 21, "disagree": 0}, "mean_difference": -0.369, "mean_absolute_difference_as_percent_of_the_mean_size": 53.5, "mean_absolute_difference_in_changes_between_members_as_percent_of_their_mean_size": 6.3}}}, {"quantity": "the gap, in eV", "methods_and_checks": ["Plane-wave PAW DFT in VASP, for free-standing layers with static nuclei, each in its method's own structure. Any values in HSE06 or the RPA are instead single points on the r²SCAN+rVV10 structures. Each layer's type of structure is assumed, and it may never have been made in that form. The layer has two puckered planes, in a rectangular cell of 4 atoms. Its polar shift is the metals' along x (armchair), against the chalcogens that they face across the layer. The barrier is the top of the path over the polar form, with that form's lattice held. A free lattice could instead turn its polar axis by way of the form with the shift along the diagonal, which lies far lower. Polarisations, energies and gaps weren't checked against measurements. r²SCAN+rVV10's polar displacements are 21% off those measured in bulk crystals."], "members": [{"member": "−4% strain", "note": "In PBEsol and LDA its energies are single points with 20×20 k-points, which is finer than in most cases. Its own record lists a doubt.", "r²SCAN+rVV10": 1.475, "r²SCAN": 1.662, "PBEsol": 0.55, "PBEsol with spin–orbit coupling": 0.511, "LDA": 0.503, "HSE06": 1.922}, {"member": "−2% strain", "note": "Its own record lists a doubt.", "r²SCAN+rVV10": 1.762, "r²SCAN": 1.871, "PBEsol": 0.901, "PBEsol with spin–orbit coupling": 0.864, "LDA": 0.833, "HSE06": 2.24}, {"member": "−1% strain", "note": "Its own record lists a doubt.", "r²SCAN+rVV10": 1.871, "r²SCAN": 1.964, "PBEsol": 1.079, "PBEsol with spin–orbit coupling": 1.045, "LDA": 0.998, "HSE06": 2.334}, {"member": "0% strain", "r²SCAN+rVV10": 1.971, "r²SCAN": 2.055, "PBEsol": 1.246, "PBEsol with spin–orbit coupling": 1.213, "LDA": 1.165, "HSE06": 2.403}, {"member": "+1% strain", "r²SCAN+rVV10": 2.036, "r²SCAN": 2.107, "PBEsol": 1.409, "PBEsol with spin–orbit coupling": 1.377, "LDA": 1.326, "HSE06": 2.466}, {"member": "+2% strain", "r²SCAN+rVV10": 2.091, "r²SCAN": 2.157, "PBEsol": 1.548, "PBEsol with spin–orbit coupling": 1.539, "LDA": 1.462, "HSE06": 2.527}, {"member": "+4% strain", "r²SCAN+rVV10": 2.19, "r²SCAN": 2.244, "PBEsol": 1.657, "PBEsol with spin–orbit coupling": 1.652, "LDA": 1.571, "HSE06": 2.636}], "agreement": {"margin": 0.02, "all methods": {"on_each_member's_sign": {"agree": 7, "disagree": 0}, "on_each_pair's_order": {"agree": 21, "disagree": 0}}, "r²SCAN against r²SCAN+rVV10": {"on_each_member's_sign": {"agree": 7, "disagree": 0}, "on_each_pair's_order": {"agree": 21, "disagree": 0}, "mean_difference": 0.0949, "mean_absolute_difference_as_percent_of_the_mean_size": 5.0, "mean_absolute_difference_in_changes_between_members_as_percent_of_their_mean_size": 17.1}, "PBEsol against r²SCAN+rVV10": {"on_each_member's_sign": {"agree": 7, "disagree": 0}, "on_each_pair's_order": {"agree": 21, "disagree": 0}, "mean_difference": -0.715, "mean_absolute_difference_as_percent_of_the_mean_size": 37.4, "mean_absolute_difference_in_changes_between_members_as_percent_of_their_mean_size": 66.6}, "PBEsol with spin–orbit coupling against r²SCAN+rVV10": {"on_each_member's_sign": {"agree": 7, "disagree": 0}, "on_each_pair's_order": {"agree": 21, "disagree": 0}, "mean_difference": -0.742, "mean_absolute_difference_as_percent_of_the_mean_size": 38.8, "mean_absolute_difference_in_changes_between_members_as_percent_of_their_mean_size": 72.0}, "LDA against r²SCAN+rVV10": {"on_each_member's_sign": {"agree": 7, "disagree": 0}, "on_each_pair's_order": {"agree": 21, "disagree": 0}, "mean_difference": -0.791, "mean_absolute_difference_as_percent_of_the_mean_size": 41.3, "mean_absolute_difference_in_changes_between_members_as_percent_of_their_mean_size": 61.4}, "HSE06 against r²SCAN+rVV10": {"on_each_member's_sign": {"agree": 7, "disagree": 0}, "on_each_pair's_order": {"agree": 21, "disagree": 0}, "mean_difference": 0.447, "mean_absolute_difference_as_percent_of_the_mean_size": 23.4, "mean_absolute_difference_in_changes_between_members_as_percent_of_their_mean_size": 7.3}}}]}